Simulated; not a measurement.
{"what": "The passage of one Sc atom through monolayer 1H-MoSe₂ with one Se vacancy in the upper face.", "series": ["Metals through monolayer 1H-MoSe₂ with one Se vacancy in the upper face (the metal changes)", "Sc through openings in monolayer 1H-MoSe₂ (the opening changes)", "Sc through sheets with one chalcogen vacancy in the upper face (the sheet changes)"], "method": "Plane-wave PAW DFT in our DFT code, with a smooth cutoff about 450 eV, Gaussian smearing of 0.01 eV, a dipole correction and a search for lower electronic states at each minimum and top. Structures, and every value that names no other method, are from r²SCAN+rVV10 on Γ alone, at its own lattice constant. The values of HSE06+rVV10, rev-vdW-DF2, RPBE are single points at those structures, and not their own minima or saddles. HSE06's rVV10 has our DFT code's own fitted damping. RPBE has no dispersion. Each value under energies includes the change that r²SCAN+rVV10 gave on a Γ-centred 3×3 k-mesh. The periodic cell is neutral, with one guest, and the sheet free-standing, with no substrate, metal film or field. Energies are static, with no zero-point or thermal terms, and with collinear spin and no spin–orbit coupling.", "search": "The learned potential PET-MAD-S 1.6 proposed the structures: it dropped the atom on up to ten spots of each face (or of one, where they're alike) and put it at 16 random places in the sheet, all within 2.5 Å of the defect's middle, and relaxed 14 ways through, of which 3 had their minima relaxed in DFT. The minima and tops given here were then relaxed in r²SCAN+rVV10, with every atom free and the cell fixed, the tops by a climbing elastic band. The atom was also dropped into the widest channel in r²SCAN+rVV10 itself. The path is the lowest over all those hops, which may be joined through copies by symmetry. Hops that looked far lower than the highest weren't climbed. No path was tried on which the atom stays behind in place of one of the sheet's, so a lower route may exist.", "lab_check": "The barriers are unchecked, as we found no measured one for a metal's passage through a known opening. Against related measurements, mostly on supported sheets or bulk crystals, r²SCAN+rVV10 missed two of our marks. Taking a top under the free atom's energy plus 0.3 eV as passable, it gave 4 of 5 reported outcomes (3 of them inferred with DFT's help), but not the only one that was blocked, Au at bilayer silica. For K on graphene it gave a binding 46% (0.46 eV) stronger, and a height just over 7% lower, than those on graphite, against marks of 25% and 7%. It met our marks on 6 bond lengths in graphene's holes (1.2% off on average; 4 are EXAFS fits of N-doped carbon powders) and on adatoms' sites and magnetism (5 of 6 right, but not Co's site).", "known_errors": "The search can miss a lower path or minimum. A second one, with other random starts and twice the effort, moved 5 of 58 random cases' barriers by over 0.1 eV: one down by 0.4 eV (53%), and four up by 8 to 14%. Another learned potential led DFT to a barrier over 0.1 eV lower in 2 of 27 (by 4 to 5%), and to such a deeper minimum in 1 of 28 (by 7% of its binding). Cells about twice as large moved 10 barriers by 0.05 eV on average (1.5% of their mean, but 45% of the smallest), and their binding energies by up to 7%, though the cases that depend most on the k-mesh weren't among them. In 4 cases VASP, on the same structures, differed by up to 0.02 eV in the barrier (at most 8%) and up to 0.13 eV in the binding energy (29% of that one).", "definitions": "A minimum counts if the guest has pulled none of the sheet's atoms from its place and lies within 3.3 Å of the defect's axis, or else only where no other was found. A landing is the lowest such one that an atom dropped from that side relaxed into, which can lie within the sheet, or at which the proposed paths stopped at over 2.2 Å from the middle on that side, if the way from there has the same top. A barrier is the path's top over that landing, so it leaves out the energy to get away again afterwards. The binding energy is the free atom's and the empty sheet's, less that of the deepest minimum that counts, which needn't lie on the path. A height is over the sheet's middle plane, as that lies about the atom. The solid metal is hcp Sc.", "empty_sheet": {"cell": "Mo27Se53", "unstrained_lattice_constant_A": 3.304, "faces_are_alike": false, "widest_straight_channel_radius_to_the_nuclei_A": 1.83, "cell_moment_muB": {"r²SCAN+rVV10": 0.0, "HSE06+rVV10": 0.0, "rev-vdW-DF2": 0.0, "RPBE": 0.0}, "highest_filled_and_lowest_empty_level_from_the_upper_vacuum_eV": {"r²SCAN+rVV10": [-5.6, -4.42], "HSE06+rVV10": [-5.84, -4.23]}, "about": "This is the lowest form that was found from starts near the plain cut. One whose atoms have hopped to other sites could be lower.", "largest_move_as_the_opening_relaxed_A": 0.16}, "free_atom_moment_muB": {"r²SCAN+rVV10": 1.0, "HSE06+rVV10": 1.0, "rev-vdW-DF2": 1.0, "RPBE": 1.0}, "energies": {"barrier_from_above_eV": {"r²SCAN+rVV10": 3.83, "HSE06+rVV10": 3.64, "rev-vdW-DF2": 3.76, "RPBE": 3.94}, "barrier_from_below_eV": {"r²SCAN+rVV10": 1.27, "HSE06+rVV10": 1.12, "rev-vdW-DF2": 1.05, "RPBE": 1.27}, "binding_energy_eV": {"r²SCAN+rVV10": 5.3, "HSE06+rVV10": 5.26, "rev-vdW-DF2": 5.05, "RPBE": 4.37}, "top_over_the_free_atom_eV": {"r²SCAN+rVV10": -1.47, "HSE06+rVV10": -1.62, "rev-vdW-DF2": -1.29, "RPBE": -0.43}, "deepest_minimum_over_the_solid_metal_eV": {"r²SCAN+rVV10": -1.1}, "top_over_the_solid_metal_eV": {"r²SCAN+rVV10": 2.73}, "deepest_minimum_over_an_adatom_on_the_perfect_sheet_eV": {"r²SCAN+rVV10": -3.29, "HSE06+rVV10": -3.66, "rev-vdW-DF2": -3.16, "RPBE": -3.07}, "top_over_an_adatom_on_the_perfect_sheet_eV": {"r²SCAN+rVV10": 0.53, "HSE06+rVV10": -0.02, "rev-vdW-DF2": 0.6, "RPBE": 0.87}}, "agreement": {"barrier_from_above": "The 4 functionals span 0.30 eV (8% of r²SCAN+rVV10's value), and agree on the sign.", "binding_energy": "The 4 functionals span 0.93 eV (18% of r²SCAN+rVV10's value), and agree on the sign.", "top_over_the_free_atom": "The 4 functionals span 1.19 eV (81% of r²SCAN+rVV10's value), and agree on the sign."}, "rates": {"about": "log₁₀ of the passages a second of an atom at the upper landing, by Arrhenius's law with an assumed, and not calculated, attempt frequency of 10¹³ per second. It leaves out getting away on the far side, and the atom's leaving by easier ways.", "at_100_C": {"r²SCAN+rVV10": -38.7, "HSE06+rVV10": -36.2, "rev-vdW-DF2": -37.8, "RPBE": -40.2, "spread_in_decades": 4.1}, "at_400_C": {"r²SCAN+rVV10": -15.7, "HSE06+rVV10": -14.3, "rev-vdW-DF2": -15.2, "RPBE": -16.5, "spread_in_decades": 2.2}}, "landing_from_above": {"height_A": 2.05, "nearest_neighbours_A": {"Mo": [2.72, 2.73, 2.97], "Se": [2.89, 2.9]}, "guest_hirshfeld_moment_muB": 0.25, "guest_bader_charge_e": 1.41, "largest_move_of_a_sheet_atom_A": 0.13, "cell_moment_muB": {"r²SCAN+rVV10": 1.0, "HSE06+rVV10": 1.0, "rev-vdW-DF2": 1.0, "RPBE": 1.0}, "highest_filled_and_lowest_empty_level_from_the_upper_vacuum_eV": {"r²SCAN+rVV10": [-4.88, -4.29], "HSE06+rVV10": [-5.2, -4.1]}}, "landing_from_below": {"height_A": -2.94, "nearest_neighbours_A": {"Se": [2.44, 2.44, 2.48]}, "guest_hirshfeld_moment_muB": 0.55, "guest_bader_charge_e": 1.47, "largest_move_of_a_sheet_atom_A": 0.23, "cell_moment_muB": {"r²SCAN+rVV10": 3.0, "HSE06+rVV10": 1.0, "rev-vdW-DF2": 3.0, "RPBE": 3.0}, "highest_filled_and_lowest_empty_level_from_the_upper_vacuum_eV": {"r²SCAN+rVV10": [-4.8, -4.34], "HSE06+rVV10": [-5.13, -4.05]}}, "top_of_the_path": {"height_A": 0.56, "nearest_neighbours_A": {"Se": [2.48, 2.59, 2.85, 3.04, 3.04], "Mo": [2.5, 2.74, 2.92]}, "guest_hirshfeld_moment_muB": 0.21, "guest_bader_charge_e": 1.44, "sheet_bonds_opened": ["Mo–Se from 2.52 to 4.65 Å", "Mo–Se from 2.51 to 3.84 Å"], "sheet_bonds_made": ["Mo–Se from 4.05 to 2.60 Å", "Mo–Se from 4.09 to 2.63 Å"], "largest_move_of_a_sheet_atom_A": 1.59, "cell_moment_muB": {"r²SCAN+rVV10": 1.0, "HSE06+rVV10": 1.0, "rev-vdW-DF2": 1.0, "RPBE": 1.0}, "highest_filled_and_lowest_empty_level_from_the_upper_vacuum_eV": {"r²SCAN+rVV10": [-5.21, -4.64], "HSE06+rVV10": [-5.42, -4.59]}, "energy_of_bending_the_sheet_alone_eV": 5.24}, "path": {"about": "From above to below, in r²SCAN+rVV10, without the finer mesh. Energies count from the landing from above, and the images' include the smearing's entropy.", "steps": [{"minimum_eV": 0.0, "height_A": 2.05, "nearest_neighbours_A": {"Mo": [2.72, 2.73, 2.97], "Se": [2.89, 2.9]}}, {"hop": "climbed", "top_eV": 3.79, "images_height_A": [2.05, 2.07, 2.03, 1.81, 1.53, 1.08, 0.56, 0.08, -0.16], "images_eV": [0.0, 0.32, 1.59, 2.55, 2.76, 3.43, 3.79, 3.74, 3.51], "images_cell_moment_muB": [1.0, 1.0, 1.0, 1.0, 1.0, 1.0, 1.0, 1.0, 1.0]}, {"minimum_eV": 3.51, "height_A": -0.16, "nearest_neighbours_A": {"Se": [2.44, 2.48, 2.79, 2.88, 3.03], "Mo": [2.48, 2.86, 2.94, 3.27]}}, {"hop": "climbed", "top_eV": 3.72, "images_height_A": [-0.16, -0.34, -0.57, -0.82, -1.11, -1.29], "images_eV": [3.51, 3.56, 3.66, 3.72, 3.3, 3.03], "images_cell_moment_muB": [1.0, 1.0, 1.0, 1.0, 1.0, 1.0]}, {"minimum_eV": 3.03, "height_A": -1.29, "nearest_neighbours_A": {"Se": [2.37, 2.52, 2.55, 2.63], "Mo": [2.67, 3.0, 3.15]}}, {"hop": "climbed", "top_eV": 3.39, "images_height_A": [-1.29, -1.69, -2.31, -2.63, -2.94, -3.23], "images_eV": [3.03, 3.39, 2.96, 2.78, 2.81, 2.57], "images_cell_moment_muB": [1.0, 1.0, 1.0, 1.0, 1.0, 3.0]}, {"minimum_eV": 2.57, "height_A": -3.23, "nearest_neighbours_A": {"Se": [2.55, 2.56, 2.59], "Mo": [3.18]}}, {"hop": "climbed", "top_eV": 3.0, "images_height_A": [-3.23, -2.91, -2.6, -2.4, -2.71, -2.94], "images_eV": [2.57, 2.8, 2.8, 2.91, 3.0, 2.55], "images_cell_moment_muB": [3.0, 1.0, 1.0, 1.0, 1.0, 3.0]}, {"minimum_eV": 2.55, "height_A": -2.94, "nearest_neighbours_A": {"Se": [2.44, 2.44, 2.48]}}], "crosses_this_far_from_the_axis_A": 2.0, "higher_paths_tops_eV": [4.28, 4.28]}, "structures": {"about": "Cartesian positions in Å, from r²SCAN+rVV10, of the guest and of 24 of the sheet's atoms about its way.", "cell": [[14.866, 8.583, 0.0], [-14.866, 8.583, 0.0], [0.0, 0.0, 17.0]], "empty": ["Mo 3.26 -1.88 -0.04", "Mo 1.57 0.90 -0.10", "Se 3.19 0.00 1.62", "Se 3.29 0.02 -1.70", "Mo -1.57 0.90 -0.10", "Se 0.00 0.00 -1.81", "Se -1.60 2.76 1.62", "Se -1.66 2.84 -1.70", "Mo 0.00 3.77 -0.04", "Se 1.60 2.76 1.62", "Se 1.66 2.84 -1.70", "Mo -1.64 -4.75 0.00", "Se 0.00 -5.70 1.67", "Mo -3.26 -1.88 -0.04", "Se -1.59 -2.76 1.62", "Se -1.63 -2.86 -1.70", "Mo 1.64 -4.75 0.00", "Mo 0.00 -1.81 -0.10", "Se 1.59 -2.76 1.62", "Se 1.63 -2.86 -1.70", "Se -4.91 -2.83 1.65", "Mo -4.93 0.95 0.00", "Se -3.19 0.00 1.62", "Se -3.29 0.02 -1.70"], "landing_from_above": ["Sc -0.30 -0.18 1.90", "Mo 3.29 -1.91 -0.05", "Mo 1.58 0.91 -0.12", "Se 3.18 -0.02 1.62", "Se 3.31 0.00 -1.71", "Mo -1.62 0.98 -0.18", "Se 0.00 0.00 -1.83", "Se -1.59 2.77 1.61", "Se -1.66 2.93 -1.75", "Mo -0.01 3.81 -0.05", "Se 1.57 2.76 1.62", "Se 1.66 2.87 -1.71", "Mo -1.64 -4.74 0.00", "Se 0.01 -5.70 1.66", "Mo -3.29 -1.90 -0.04", "Se -1.59 -2.76 1.62", "Se -1.69 -2.89 -1.73", "Mo 1.65 -4.75 -0.01", "Mo 0.03 -1.90 -0.18", "Se 1.61 -2.76 1.61", "Se 1.71 -2.90 -1.75", "Se -4.92 -2.84 1.66", "Mo -4.92 0.96 0.00", "Se -3.18 0.00 1.63", "Se -3.34 -0.02 -1.73"], "landing_from_below": ["Sc -1.74 -1.00 -3.09", "Mo 3.30 -1.89 -0.04", "Mo 1.67 0.96 -0.16", "Se 3.20 0.01 1.61", "Se 3.39 0.01 -1.72", "Mo -1.64 0.95 -0.23", "Se 0.12 0.07 -1.84", "Se -1.58 2.72 1.57", "Se -1.66 2.95 -1.75", "Mo 0.01 3.81 -0.04", "Se 1.61 2.76 1.61", "Se 1.70 2.93 -1.72", "Mo -1.65 -4.82 -0.01", "Se 0.00 -5.69 1.68", "Mo -3.29 -1.90 -0.14", "Se -1.60 -2.77 1.51", "Se -1.64 -3.07 -1.80", "Mo 1.64 -4.75 0.00", "Mo 0.00 -1.90 -0.23", "Se 1.56 -2.73 1.57", "Se 1.72 -2.91 -1.75", "Se -4.89 -2.82 1.60", "Mo -5.00 0.98 -0.02", "Se -3.20 0.00 1.51", "Se -3.47 0.12 -1.80"], "top_of_the_path": ["Sc -0.91 -1.53 0.58", "Mo 3.64 -2.17 -0.09", "Mo 1.56 1.35 -0.25", "Se 3.06 -0.03 1.44", "Se 3.28 -0.04 -1.77", "Mo -1.59 1.21 -0.15", "Se -0.09 0.12 -1.84", "Se -1.58 2.94 1.62", "Se -1.71 3.02 -1.81", "Mo -0.02 3.92 -0.12", "Se 1.56 2.94 1.60", "Se 1.63 3.11 -1.93", "Mo -1.74 -4.85 0.15", "Se 0.02 -5.71 1.72", "Mo -3.56 -2.07 0.13", "Se -2.06 -3.14 2.07", "Se -1.77 -2.91 -1.44", "Mo 1.67 -4.81 0.00", "Mo 1.42 -1.11 -0.26", "Se 1.66 -2.82 1.58", "Se 1.87 -3.01 -1.82", "Se -5.17 -2.96 1.80", "Mo -4.90 0.91 0.07", "Se -3.05 0.00 1.65", "Se -3.30 -0.09 -1.57"]}, "run_times": ["relaxation with r²SCAN+rVV10 in our DFT code (3 atoms): 7 s on 8 vCPUs (AMD EPYC).", "starting structures, relaxed by the learned potential PET-MAD-S 1.6 (80 atoms): 46 s on 4 vCPUs (AMD EPYC).", "r²SCAN+rVV10 relaxations in our DFT code, with searches for lower electronic states, 24 runs (80 to 81 atoms): 147 to 2,347 s each on 16 vCPUs (AMD EPYC, Intel Xeon).", "a search for resting places and paths, by the learned potential PET-MAD-S 1.6 (81 atoms): 1,309 s on 8 vCPUs (AMD EPYC).", "r²SCAN+rVV10 climbing elastic band in our DFT code, with a search for lower electronic states at its top, 7 runs (81 atoms): 2,749 to 4,658 s each on 16 vCPUs (AMD EPYC, Intel Xeon).", "single points in our DFT code, with searches for lower electronic states, by r²SCAN+rVV10, rev-vdW-DF2, RPBE, 5 runs (1 to 81 atoms): 42 to 2,615 s each on 16 vCPUs (AMD EPYC, Intel Xeon).", "HSE06+rVV10 single point in our DFT code, started from r²SCAN+rVV10's, with searches for lower electronic states, 4 runs (80 to 81 atoms): 50 to 133 s each on one H100.", "single points in our DFT code, with searches for lower electronic states, by r²SCAN+rVV10 (80 atoms): 963 s on 16 vCPUs (Intel Xeon).", "HSE06+rVV10 single point in our DFT code, started from r²SCAN+rVV10's, with searches for lower electronic states (1 atoms): 17 s on one H200.", "r²SCAN+rVV10 relaxation of the solid metal in our DFT code (2 atoms): 19 s on 8 vCPUs (AMD EPYC)."]}